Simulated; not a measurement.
{"formula": "Ba6Cu2Sn7", "space_group": "C2/m", "property": "relaxed structure and formation energy", "method": {"name": "r²SCAN", "program": "dft", "known_error": "On alloys and other crystals with few anions or none in our tests, it missed measured formation enthalpies by 0.05 eV per atom and volumes by 1.5% on average. Its competing phases and elements may have used any of our builds. Put on one zero, their energies agreed within 0.13 meV per atom in nine of ten, but about one magnetic run in fifty ended in another state."}, "notes": ["A learned potential took the relaxation's first steps, and DFT finished it. No distortion of lower symmetry was looked for, except any that an order of spins or orbitals brings, so the crystal may be unstable against one.", "The values with spin–orbit coupling rest on a further run, with no atom moved. All the others leave it out.", "The hull is built from a list of measured and predicted phases of these elements, in the same method. Most of those were relaxed by a learned potential and then loosely by DFT, which in a few left the potential's cell as it was.", "In our tests the cohesive energies of 22 transition metals missed by 0.4 eV per atom on average, and a compound carries its elements' errors in proportion.", "The states at the Fermi level are averaged over about 0.1 eV.", "A label such as Ba1 counts that element's sites, in the structure's order.", "The formation energy is relative to bcc Ba, fcc Cu and grey Sn.", "Our list of phases has no other structure of this formula, so none was compared.", "r²SCAN puts grey tin, the reference for Sn, about 0.1 eV per atom too far below white tin, the metal (against the real difference in Mehl et al., arXiv:2010.07168). So a metal's formation energy can be about 0.1 eV too high for each Sn atom, as our fit to measured intermetallics also finds, with a wide scatter. That changes its energy above the hull only where elemental Sn is a competing phase."], "values": {"formation_energy_eV_per_atom": -0.612, "energy_above_hull_meV_per_atom": 91, "cohesive_energy_eV_per_atom": 3.47, "band_gap_eV": 0.0, "states_at_fermi_level_per_eV_per_atom": 0.61, "unenhanced_sommerfeld_coefficient_mJ_per_K2_per_mol_of_atoms": 1.44, "density_g_per_cm3": 5.87, "volume_Å3_per_atom": 33.63, "magnetic_order": "none", "formation_energy_with_spin_orbit_eV_per_atom": -0.616, "band_gap_with_spin_orbit_eV": 0.0, "states_at_fermi_level_with_spin_orbit_per_eV_per_atom": 0.6, "dimensions_of_bonding": 3, "is_polar": false, "nearest_neighbours_Å": {"Cu–Sn": 2.79, "Sn–Sn": 2.94, "Ba–Sn": 3.51}, "neighbours": {"Ba1": "7 Sn at 3.53 to 3.94 Å, 3 Cu (2 at 3.58 and 1 at 3.95 Å) and 3 Ba (2 at 4.18 and 1 at 4.22 Å)", "Ba2": "7 Sn at 3.55 to 3.76 Å and 4 Ba (2 at 4.15, 1 at 4.26 and 1 at 4.35 Å)", "Ba3": "8 Sn at 3.51 to 3.81 Å, 2 Cu at 3.51 Å and 3 Ba (2 at 4.18 and 1 at 4.22 Å)", "Cu": "5 Sn (1 at 2.79, 2 at 2.80 and 2 at 2.91 Å) and 4 Ba (2 at 3.51 and 2 at 3.58 Å)", "Sn1": "2 Cu at 2.79 Å (180° apart), 4 Sn at 3.56 Å and 6 Ba (4 at 3.66 and 2 at 3.94 Å)", "Sn2": "2 Sn at 2.94 Å (109° apart) and 7 Ba at 3.55 to 3.75 Å", "Sn3": "1 Cu at 2.80 Å, 1 Sn at 2.94 Å (Cu–Sn–Sn 110°) and 7 Ba at 3.56 to 3.76 Å", "Sn4": "3 Cu (1 at 2.80 and 2 at 2.91 Å), 5 Ba (1 at 3.51, 3 at 3.53 and 1 at 3.81 Å) and 4 Sn (2 at 3.56 and 2 at 3.59 Å)"}, "lowest_mixture_of_other_formulas": [{"formula": "BaSn", "space_group": "Cmcm", "share_of_atoms": 0.667, "formation_energy_eV_per_atom": -0.846, "structure_is_from": "the Materials Project"}, {"formula": "BaSn2", "space_group": "P-3m1", "share_of_atoms": 0.2, "formation_energy_eV_per_atom": -0.696, "structure_is_from": "the Materials Project"}, {"formula": "Cu", "share_of_atoms": 0.133}], "energy_above_that_mixture_meV_per_atom": 91}, "structure": {"cell": {"a": 15.13, "b": 5.024, "c": 13.272, "beta": 90.72}, "sites": [["Ba", "4i", 0.1915, 0, 0.8014], ["Ba", "4i", 0.3592, 0, 0.4984], ["Ba", "4i", 0.4705, 0, 0.8023], ["Cu", "4i", 0.1647, 0, 0.0969], ["Sn", "2a", 0, 0, 0], ["Sn", "4i", 0.0062, 0, 0.6106], ["Sn", "4i", 0.1733, 0, 0.3077], ["Sn", "4i", 0.3342, 0, 0.014]], "relaxed_in": "r²SCAN", "before_relaxation": {"source": "a guess, made by putting other elements into another crystal's structure, and relaxing or resizing it with learned potentials", "space_group": "C2/m", "cell": {"a": 15.139, "b": 5.031, "c": 13.17, "beta": 90.98}, "sites": [["Ba", "4i", 0.1928, 0, 0.7981], ["Ba", "4i", 0.36, 0, 0.4969], ["Ba", "4i", 0.4692, 0, 0.8032], ["Cu", "4i", 0.1634, 0, 0.0964], ["Sn", "2a", 0, 0, 0], ["Sn", "4i", 0.0053, 0, 0.6118], ["Sn", "4i", 0.1733, 0, 0.3078], ["Sn", "4i", 0.3328, 0, 0.0157]]}}, "notes_on_the_results": {"notes": ["The relaxed crystal is itself among the listed phases, one built by analogy.", "No moments survive from a start with parallel spins."]}, "run_times": {"relaxation_and_ground_state": ["The learned potential PET-MAD, first guess at the structure, which DFT may not use (15 atoms): 10 s on 4 vCPUs (AMD EPYC).", "r²SCAN single point (15 atoms, 24 k-points, spin-polarised): 57 s on 4 vCPUs (Intel Xeon).", "r²SCAN single point, 3 runs (15 atoms): from 11 s (80 k-points, light settings) to 25 s (80 k-points, spin-polarised, light settings) on 16 vCPUs (Intel Xeon), summing to 55 s.", "r²SCAN relaxation (15 atoms, 80 k-points, 6 steps): 33 s on 16 vCPUs (Intel Xeon).", "r²SCAN single point with band energies (15 atoms, 96 k-points, bands at 139 k-points): 26 s on 16 vCPUs (AMD EPYC).", "r²SCAN single point with density of states (15 atoms, 48 k-points, 384-point k-mesh for the density of states): 26 s on 16 vCPUs (Intel Xeon).", "r²SCAN+SOC single point with density of states (15 atoms, 48 k-points, 384-point k-mesh for the density of states): 98 s on 16 vCPUs (Intel Xeon).", "Together these used 68 vCPU-minutes."]}}